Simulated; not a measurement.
{"formula": "Ca3Si2As4", "space_group": "C2/c", "property": "orbital make-up of the electronic states", "method": {"name": "r²SCAN, with Löwdin's projections of the states", "program": "our DFT code", "known_error": "In our tests on 61 crystals, our DFT code and VASP agreed within 0.05 eV on a centre and 1 point on a share nine times in ten, but another choice of orbitals often changes a share by 10 to 60% of itself, and typically moves a centre by 0.1 eV, or by 0.3 for an early metal's d and 0.7 for a metal's p."}, "notes": ["Our DFT code projects the states on free atoms' orbitals, made orthogonal by Löwdin's method, and our own script averages over energy, so counts and shares are approximate.", "A shell's centre is the mean energy of the middle 80% of its filled states, over all its element's atoms, and its marks are the means around their 10% and 90% points. Its count includes its share of the bonds, so a formally empty shell has one too.", "Energies are from the valence-band top, and states are counted down to −17 eV. A shell may have gaps between its marks, so its centre is a mean and needn't be a level. Weight in a distant band can pull a mark far out, and the centre too.", "The shares of the highest filled and the lowest empty state are means over any states that are degenerate with them. Those within 0.3 eV can differ, since a flatter band nearby can outweigh that state.", "The rest of the states lies in shells that aren't named, such as most elements' outer s, or in no orbital, as between the atoms. Most metals' empty p shells aren't projected on, so their neighbours' counts and shares take in part of that weight.", "The empty d shell of Ca is projected on for the shares, and not for the counts.", "The d shell of Ca is wide enough to take in part of the neighbours' states, so its weight in the filled states can be too high.", "The remaining notes are on the crystal's structure and ground state.", "The gap in r²SCAN is typically 20 to 30% too narrow, by our tests."], "values": {"filled_shells": {"Si 3p": {"electrons_per_atom": 2.5, "centre_eV": null, "lower_mark_eV": null, "upper_mark_eV": -1.5}, "As 4s": {"electrons_per_atom": 1.7, "centre_eV": -10.07, "lower_mark_eV": -12.1, "upper_mark_eV": -5.4}, "As 4p": {"electrons_per_atom": 4.4, "centre_eV": -1.95, "lower_mark_eV": -4.8, "upper_mark_eV": -0.6}}, "shares_within_0.3_eV_of_the_valence_band_top_percent": {"As 4p": 79, "Ca 3d": 11, "Si 3p": 4, "the rest": 6}, "shares_within_0.3_eV_of_the_conduction_band_bottom_percent": {"Ca 3d": 49, "As 4p": 16, "Si 3p": 14, "As 4s": 2, "the rest": 19}, "shares_of_the_highest_filled_state_percent": {"As 4p": 91, "Ca 3d": 4, "Si 3p": 1, "the rest": 3}, "shares_of_the_lowest_empty_state_percent": {"Ca 3d": 53, "As 4p": 14, "Si 3p": 13, "As 4s": 2, "the rest": 17}}, "structure": {"cell": {"a": 8.896, "b": 16.271, "c": 7.102, "beta": 122.57}, "sites": [["Ca", "4e", 0, 0.0595, 0.25], ["Ca", "4e", 0, 0.5639, 0.25], ["Ca", "4e", 0, 0.8166, 0.25], ["Si", "8f", 0.1549, 0.3223, 0.3453], ["As", "8f", 0.2471, 0.1953, 0.2697], ["As", "8f", 0.2495, 0.4379, 0.2496]], "relaxed_in": "r²SCAN", "starting_structure": "a calculated one from the Open Quantum Materials Database"}, "ground_state": {"method": "r²SCAN", "program": "our DFT code", "energy_above_hull_meV_per_atom": 9, "magnetic_order": "none"}, "notes_on_the_results": {"notes": ["Part of Si 3p lies far down, among the s bands, which pull its lower mark down to −10.7 eV, and can pull its centre too, which comes out at −4.74 eV, so neither is given as a value.", "The remaining notes are on the crystal's structure and ground state.", "The crystal lies 9 meV per atom above another structure of this formula, a measured one (COD 1528464) in space group P2_1/c."]}, "run_times": {"this_property": ["Our DFT code, r²SCAN single point with density of states, 2 runs (18 atoms, 4×4×4 k-mesh, 9×9×9 k-mesh for the density of states): 70 to 82 s each on 16 vCPUs (AMD EPYC).", "Of these, the runs added for the analysis of the shells (methods run: r²SCAN) used 22 vCPU-minutes.", "Of these, the runs added for the analysis of the band edges (methods run: r²SCAN) used 19 vCPU-minutes.", "A calculation may also rest on runs that weren't added for it."]}}